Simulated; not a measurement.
{"material": "amorphous SiO₂/largely crystalline HfO₂ with an oxide layer of 75% Pb and 25% Cs", "family": "dipole layers between amorphous silica and largely crystalline hafnia", "design": {"dopant": "Cs", "codopant": "Pb", "share": 75}, "added_cations_1e14_per_cm2": {"Cs": 1.81, "Pb": 5.44}, "method": "Learned potentials made this structure. NEP89 quenched the two films, and PET-MAD relaxed them, and then, with every mass set to 25 u, melted the middle of the stack at 5000 K, held it at 3200 K for 4.5 ps, cooled it to 1400 K in 9 ps and then to 100 K, and relaxed it. r²SCAN at 500 eV (PAW, Γ point, dipole correction) then relaxed it for up to 12 steps, towards 0.12 eV/Å. Atoms tagged 0 stayed where the potentials put them, and those tagged 2 moved as one body. The undoped stacks' and crystalline oxides' values were calculated beforehand in the DFT code, with the same PAW files. A threshold shift is the vacuum step of a blank, which is the same stack with a layer of HfO₂, less this stack's.", "check_against_measurements": "This method missed its check: for six elements, differences between mean shifts were 0.32 V off, where 0.25 was allowed and predicting no change gives 0.44. That supports a large change's direction, and not its size. The other quantities are unchecked. No measured shift was compared for Cs. No measured shift was compared for Pb.", "limits": "There is no silicon channel, gate metal or fixed charge, and the layer was put at the interface by hand. The potentials have no explicit long-range electrostatics. PET-MAD's energies favour large dipoles more than r²SCAN's do, so it probably exaggerates differences between layers. The slab's free faces can set its gap. The melt's height is fixed by an assumed volume for each oxide, which the added thickness mostly repeats.", "note": "This is one small glass. Its step scatters from glass to glass by 0.6 to 1.2 V, depending on the layer, so only the mean of many is a prediction. A state's shares are as the DFT code divides it among the atoms, and another division would give other shares.", "zero_of_the_shifts": "The blank only adds HfO₂ to HfO₂, which should shift nothing, yet its vacuum step lies 0.26 ± 0.05 V from that of the stack with no layer, for an unknown cause. So the zero of these shifts is unsure by about that much, and those from the blank were mostly more negative than the measured ones.", "threshold_shift_of_all_cells_V": {"mean": -1.32, "standard_error": 0.08, "cells": 127, "mean_from_the_stack_with_no_layer": -1.052}, "r2SCAN": {"vacuum_step_hafnia_less_silica_eV": -0.611, "slab_gap_eV": 2.829, "highest_filled_state_shares": {"O": 0.94, "Si": 0.0, "Hf": 0.03, "Pb": 0.03, "Cs": 0.01}, "lowest_empty_state_shares": {"O": 0.34, "Si": 0.01, "Hf": 0.03, "Pb": 0.61, "Cs": 0.01}, "threshold_shift_V": -0.883, "largest_force_left_eV_per_angstrom": 0.474, "dopants": {"Cs": {"effective_coordination_number": 6.88, "oxygen_bond_angstrom": 3.182, "share_of_its_oxygens_on_Si": 0.67, "share_of_its_oxygens_on_Hf": 0.4}, "Pb": {"effective_coordination_number": 2.94, "oxygen_bond_angstrom": 2.298, "share_of_its_oxygens_on_Si": 0.42, "share_of_its_oxygens_on_Hf": 0.63}}, "Si_O_Si_bridges": 44, "oxygens_on_one_Si": 8, "O_O_bonds": 0}, "HSE06_on_that_structure": {"vacuum_step_hafnia_less_silica_eV": -0.693, "slab_gap_eV": 3.782}, "structure_from_the_learned_potentials": {"cell_angstrom": [10.5, 10.5, 30.0], "elements": "O Si Si O O Si Si O O Si O O Si O O O O O Si O O O O O O O O O Si O O Si O O O Si Si O O O Si O O O Si O O Si O O Si Si Si O Si O O O O Si O O Si Si Si O Si Si O O O O Hf Hf O Hf Hf O O O Hf Hf O O O O O O O O O O Hf O O O Hf Hf Hf O O O O O O Hf O Hf O O O O O O O O O Hf Hf Hf O O O Hf O O O Hf O O Hf Hf Hf O O Hf O O Hf O O Hf O Hf Pb Cs Pb Pb O O O Pb Pb O O O Cs Pb O", "tags": "100010111110100100110000101010101110111100001000010111000110101000100110121112112212122212122221121221112221121211222221211111121211212222111122111111111111111", "positions_angstrom": [[10.474, 0.056, 10.055], [2.773, 7.508, 6.181], [5.548, 6.995, 6.985], [3.584, 1.217, 7.926], [3.13, 0.81, 10.48], [3.217, 6.475, 8.692], [1.615, 9.805, 13.949], [3.747, 2.313, 12.467], [5.284, 0.147, 11.852], [3.744, 0.739, 12.007], [8.467, 2.367, 9.36], [2.497, 7.604, 7.781], [0.697, 7.197, 13.006], [8.548, 8.969, 6.023], [0.393, 4.509, 6.76], [6.655, 8.104, 13.989], [6.854, 7.806, 7.497], [10.115, 5.268, 9.123], [4.277, 0.863, 9.313], [6.315, 6.422, 16.823], [9.142, 8.653, 8.594], [6.147, 5.694, 6.224], [2.276, 0.732, 5.794], [8.913, 0.657, 7.56], [0.231, 6.324, 11.652], [10.33, 0.14, 5.416], [0.803, 0.554, 14.605], [8.212, 4.478, 7.467], [6.262, 7.57, 12.523], [4.796, 1.503, 5.644], [8.715, 4.157, 11.947], [2.027, 4.667, 6.714], [3.06, 6.62, 10.307], [4.976, 9.883, 9.396], [5.41, 1.964, 9.79], [0.05, 9.358, 9.014], [5.42, 3.596, 9.65], [2.832, 10.308, 12.963], [6.696, 8.568, 11.297], [4.703, 7.307, 12.267], [6.69, 4.342, 6.924], [7.545, 0.778, 5.3], [4.416, 7.71, 6.029], [2.776, 3.269, 6.304], [6.102, 9.896, 10.588], [5.593, 3.934, 8.067], [2.401, 5.958, 5.746], [9.656, 5.201, 7.575], [9.346, 6.672, 6.964], [2.114, 9.097, 15.343], [8.824, 0.057, 6.028], [3.092, 3.574, 11.597], [10.076, 6.572, 10.174], [0.475, 7.887, 9.754], [1.202, 10.078, 6.121], [2.55, 5.073, 8.202], [4.798, 6.534, 8.346], [8.454, 6.444, 10.444], [3.911, 3.859, 10.199], [6.364, 1.635, 6.057], [6.518, 4.45, 10.469], [6.475, 1.238, 7.639], [7.719, 5.215, 11.282], [3.366, 1.736, 6.411], [7.773, 1.135, 8.623], [0.888, 9.844, 7.712], [3.385, 6.482, 11.902], [8.456, 7.984, 7.289], [6.737, 3.186, 5.812], [2.307, 7.146, 12.888], [7.382, 0.081, 9.86], [1.851, 8.677, 5.528], [4.633, 3.356, 20.536], [4.595, 2.247, 24.274], [0.883, 1.81, 19.594], [7.948, 3.562, 20.515], [1.132, 8.51, 20.434], [2.844, 1.099, 24.698], [9.894, 0.673, 17.144], [4.738, 7.295, 19.161], [2.842, 10.164, 23.171], [6.347, 10.163, 23.169], [1.147, 9.876, 18.75], [4.594, 3.5, 22.692], [1.315, 7.308, 18.804], [6.346, 8.79, 24.639], [9.845, 8.789, 24.65], [8.105, 8.752, 22.688], [2.786, 9.979, 20.959], [2.842, 6.351, 24.699], [6.307, 4.737, 21.029], [4.594, 0.775, 22.883], [9.842, 4.909, 23.175], [8.094, 6.028, 22.879], [6.345, 1.098, 24.697], [2.511, 1.156, 17.284], [8.178, 8.64, 20.589], [4.594, 7.498, 24.271], [2.902, 6.039, 19.126], [1.086, 8.752, 22.688], [8.097, 3.502, 22.69], [6.288, 9.666, 21.012], [3.258, 6.202, 17.164], [6.672, 1.388, 17.379], [1.093, 0.779, 22.882], [2.841, 4.911, 23.177], [4.593, 6.025, 22.884], [1.189, 10.487, 16.6], [6.422, 2.139, 20.618], [6.346, 3.54, 24.645], [4.507, 9.999, 19.005], [8.096, 0.778, 22.879], [4.515, 1.986, 18.997], [9.932, 9.991, 20.989], [1.093, 3.5, 22.695], [2.84, 8.791, 24.639], [6.344, 6.35, 24.698], [8.096, 2.245, 24.273], [6.344, 4.912, 23.174], [6.221, 5.862, 18.746], [4.595, 8.75, 22.688], [9.831, 4.383, 20.952], [2.92, 2.247, 20.859], [6.201, 0.722, 19.141], [7.625, 4.405, 18.692], [8.736, 2.157, 19.286], [9.886, 7.472, 20.545], [8.096, 7.498, 24.27], [7.388, 7.13, 19.693], [9.84, 3.537, 24.649], [9.854, 0.528, 19.175], [2.821, 0.886, 19.326], [1.091, 7.498, 24.272], [2.913, 4.744, 21.036], [9.841, 6.346, 24.7], [9.844, 10.16, 23.173], [9.844, 1.094, 24.7], [1.092, 6.026, 22.884], [4.441, 8.695, 20.564], [4.573, 4.654, 18.986], [10.469, 6.341, 14.139], [1.255, 3.514, 20.581], [2.844, 3.54, 24.65], [1.093, 2.245, 24.277], [4.362, 7.903, 16.618], [4.096, 3.382, 16.232], [0.019, 4.136, 13.178], [9.994, 6.036, 18.737], [8.034, 9.988, 19.099], [6.983, 6.091, 12.473], [2.822, 7.432, 20.79], [7.758, 6.522, 15.091], [0.22, 2.205, 9.4], [1.362, 4.628, 18.941], [3.462, 4.937, 12.426], [1.497, 3.405, 11.432], [8.835, 0.413, 12.618], [8.364, 2.602, 17.028], [0.513, 8.834, 13.149]]}, "structure_after_r2SCAN": {"cell_angstrom": [10.5, 10.5, 30.0], "elements": "O Si Si O O Si Si O O Si O O Si O O O O O Si O O O O O O O O O Si O O Si O O O Si Si O O O Si O O O Si O O Si O O Si Si Si O Si O O O O Si O O Si Si Si O Si Si O O O O Hf Hf O Hf Hf O O O Hf Hf O O O O O O O O O O Hf O O O Hf Hf Hf O O O O O O Hf O Hf O O O O O O O O O Hf Hf Hf O O O Hf O O O Hf O O Hf Hf Hf O O Hf O O Hf O O Hf O Hf Pb Cs Pb Pb O O O Pb Pb O O O Cs Pb O", "tags": "100010111110100100110000101010101110111100001000010111000110101000100110121112112212122212122221121221112221121211222221211111121211212222111122111111111111111", "positions_angstrom": [[10.488, 0.057, 10.053], [2.773, 7.508, 6.181], [5.548, 6.995, 6.985], [3.584, 1.217, 7.926], [3.151, 0.851, 10.384], [3.217, 6.475, 8.692], [1.445, 9.948, 13.542], [3.757, 2.27, 12.397], [5.29, 0.073, 11.701], [3.768, 0.706, 11.89], [8.464, 2.337, 9.403], [2.497, 7.604, 7.781], [0.653, 7.224, 12.922], [8.548, 8.969, 6.023], [0.393, 4.509, 6.76], [6.69, 8.601, 13.502], [6.854, 7.806, 7.497], [10.115, 5.268, 9.123], [4.332, 0.906, 9.27], [6.315, 7.114, 16.148], [9.142, 8.653, 8.594], [6.147, 5.694, 6.224], [2.276, 0.732, 5.794], [8.913, 0.657, 7.56], [0.325, 6.243, 11.592], [10.33, 0.14, 5.416], [0.682, 0.842, 13.843], [8.212, 4.478, 7.467], [6.215, 7.588, 12.354], [4.796, 1.503, 5.644], [8.698, 4.178, 11.989], [2.027, 4.667, 6.714], [3.085, 6.632, 10.315], [4.961, 9.908, 9.227], [5.463, 1.993, 9.789], [0.05, 9.358, 9.014], [5.45, 3.628, 9.662], [2.844, 10.194, 12.729], [6.402, 8.303, 10.896], [4.675, 7.133, 12.438], [6.69, 4.342, 6.924], [7.545, 0.778, 5.3], [4.416, 7.71, 6.029], [2.776, 3.269, 6.304], [6.061, 9.791, 10.42], [5.593, 3.934, 8.067], [2.401, 5.958, 5.746], [9.656, 5.201, 7.575], [9.346, 6.672, 6.964], [1.823, 9.498, 15.065], [8.824, 0.057, 6.028], [3.044, 3.505, 11.52], [10.103, 6.561, 10.159], [0.48, 7.887, 9.745], [1.202, 10.078, 6.121], [2.55, 5.073, 8.202], [4.798, 6.534, 8.346], [8.498, 6.471, 10.481], [3.936, 3.876, 10.193], [6.364, 1.635, 6.057], [6.53, 4.5, 10.494], [6.475, 1.238, 7.639], [7.73, 5.268, 11.332], [3.366, 1.736, 6.411], [7.773, 1.135, 8.623], [0.888, 9.844, 7.712], [3.325, 6.441, 11.923], [8.456, 7.984, 7.289], [6.737, 3.186, 5.812], [2.269, 7.158, 12.911], [7.373, 0.013, 9.798], [1.851, 8.677, 5.528], [4.532, 4.13, 19.773], [4.504, 3.068, 23.485], [0.795, 2.592, 18.806], [7.856, 4.348, 19.763], [1.044, 9.294, 19.67], [2.753, 1.92, 23.909], [9.795, 1.497, 16.368], [4.587, 8.08, 18.302], [2.751, 10.986, 22.382], [6.256, 10.984, 22.38], [1.029, 10.647, 17.986], [4.503, 4.321, 21.903], [1.224, 8.075, 18.053], [6.256, 9.612, 23.85], [9.754, 9.61, 23.861], [8.014, 9.573, 21.898], [2.711, 10.767, 20.159], [2.751, 7.172, 23.91], [6.209, 5.542, 20.235], [4.504, 1.597, 22.094], [9.751, 5.731, 22.386], [8.003, 6.849, 22.09], [6.254, 1.919, 23.908], [2.43, 1.912, 16.492], [8.078, 9.468, 19.825], [4.503, 8.319, 23.482], [2.798, 6.803, 18.34], [0.995, 9.573, 21.898], [8.006, 4.323, 21.901], [6.19, 10.53, 20.222], [3.13, 6.837, 16.367], [6.599, 2.226, 16.626], [1.002, 1.6, 22.093], [2.75, 5.732, 22.388], [4.502, 6.846, 22.095], [1.064, 11.224, 15.931], [6.329, 2.939, 19.849], [6.255, 4.361, 23.856], [4.429, 10.782, 18.211], [8.006, 1.6, 22.09], [4.428, 2.764, 18.231], [9.833, 10.82, 20.21], [1.002, 4.322, 21.906], [2.749, 9.612, 23.85], [6.253, 7.171, 23.909], [8.006, 3.067, 23.484], [6.253, 5.733, 22.385], [6.104, 6.631, 18.085], [4.504, 9.571, 21.898], [9.743, 5.2, 20.157], [2.824, 3.029, 20.083], [6.109, 1.513, 18.378], [7.537, 5.194, 17.947], [8.648, 2.959, 18.542], [9.769, 8.301, 19.747], [8.005, 8.319, 23.481], [7.146, 7.965, 19.092], [9.749, 4.359, 23.86], [9.748, 1.332, 18.395], [2.737, 1.673, 18.544], [1.0, 8.32, 23.483], [2.809, 5.534, 20.248], [9.75, 7.167, 23.911], [9.754, 10.981, 22.384], [9.753, 1.916, 23.911], [1.001, 6.848, 22.095], [4.362, 9.476, 19.755], [4.478, 5.418, 18.23], [10.322, 6.448, 14.04], [1.162, 4.287, 19.803], [2.753, 4.362, 23.861], [1.002, 3.066, 23.488], [4.191, 8.516, 15.732], [4.16, 4.104, 15.484], [0.064, 4.216, 13.135], [9.92, 6.771, 17.996], [7.942, 10.768, 18.286], [7.038, 6.185, 12.504], [2.747, 8.228, 20.024], [8.072, 7.843, 15.064], [0.287, 2.17, 9.363], [1.268, 5.38, 18.159], [3.256, 4.875, 12.399], [1.474, 3.264, 11.281], [8.514, 1.017, 12.43], [8.239, 3.517, 16.311], [0.413, 8.847, 12.855]]}, "run_times": ["melt and quench of 2 cells with the learned potential PET-MAD, 64 runs (159 atoms): 3,173 to 6,071 s each on 4 vCPUs (AMD EPYC).", "r²SCAN relaxation, 127 runs (159 atoms): 117 to 1,198 s each on 16 vCPUs (AMD EPYC, Intel Xeon).", "HSE06 single point, 4 runs (159 atoms): 474 to 796 s each on 16 vCPUs (AMD EPYC, Intel Xeon)."]}